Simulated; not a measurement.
{"formula": "Zr2CrB6", "space_group": "P6/mmm", "property": "magnetic ground state among collinear orders", "method": {"name": "r²SCAN", "program": "dft", "known_error": "On metals of V to Ni other than oxides and halides in our tests, it told rightly whether a magnet has a net moment or is an antiferromagnet in 82 of 96, made strong magnets' net moments 14% too large on average, and gave moments to 13 of 22 that have no magnetic order. Its competing phases and elements may have used any of our builds. Put on one zero, their energies agreed within 0.13 meV per atom in nine of ten, but about one magnetic run in fifty ended in another state."}, "notes": ["The moments are spins alone, and a site's is that within a sphere whose radius is about 0.4 of its atom's shortest bond.", "The polarisation is averaged over about 0.1 eV.", "Moments that are too large can reverse the polarisation's sign, as they do in iron.", "r²SCAN puts the magnetic metals Cr, Fe and Co too low in energy beside many of their compounds, so one that has been made can seem unstable, most of all where that element is among its competing phases.", "In our tests r²SCAN made most magnetic metals' net moments too large, a few by over half. A weak moment can be several times too large, and even a large one may not be real."], "caution": "Some of these results are doubtful; see the notes after them.", "values": {"magnetic_order": "ferromagnetic", "kind_of_order_is_decided_in_this_method": true, "net_moment_μB_per_formula_unit": 2.24, "magnetisation_T": 0.3, "site_moments_μB": {"Cr": 2.36}, "spin_polarisation_at_fermi_level_percent": 52, "list_of_orders": [{"order": "parallel spins", "energy_meV_per_magnetic_atom": 0}, {"order": "spins opposed in none of the Cr–Cr pairs at 3.44 Å and 1/3 at 5.38 Å", "energy_meV_per_magnetic_atom": 30}, {"order": "spins opposed in half of the Cr–Cr pairs at 3.44 Å and 2/3 at 5.38 Å", "energy_meV_per_magnetic_atom": 98}, {"order": "spins opposed in all of the Cr–Cr pairs at 3.44 Å and 2/3 at 5.38 Å", "energy_meV_per_magnetic_atom": 105}]}, "structure": {"cell": {"a": 5.383, "c": 3.444}, "sites": [["Zr", "2c", "1/3", "2/3", 0], ["Cr", "1a", 0, 0, 0], ["B", "6k", 0.3276, 0, 0.5]], "relaxed_in": "r²SCAN", "starting_structure": "a guess, made by putting other elements into a known structure and scaling its cell"}, "ground_state": {"method": "r²SCAN", "program": "dft", "energy_above_hull_meV_per_atom": 81}, "notes_on_the_results": {"notes": ["By their coarse meshes of k-points, the list's energies can be several meV off.", "This is the lowest state found from eight collinear starts. The list's distances and energies, per Cr, are from rougher runs with fewer k-points, on the structure relaxed from parallel spins. With the two compared states relaxed and with the full k-points, the best other state lies 29 meV per Cr higher. The best other state turns over less often than the simplest orders do, as with two layers up and two down, or unevenly, as with one spin in four. Against parallel spins, the lowest of the simplest lies at +97 meV per Cr with the full k-points. The list leaves out further states, from +110 up."]}}